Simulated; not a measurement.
{"formula": "Ca2Ni3O8", "space_group": "C2/m", "property": "Bader charges", "method": {"name": "r²SCAN+U (U = 2.4 eV on Ni), with Bader's analysis of the density", "program": "our DFT code", "known_error": "In our tests on over 100 crystals, our DFT code's and VASP's mean charges of an element differed by 0.01 e in the median, and by about 0.3 e at most, in perchlorates, where our DFT code's match a calculation with all the electrons."}, "notes": ["Sites are numbered by element in the order of the structure's list, and are given only where an element's atoms differ by 0.05 e or more.", "A Bader charge is not an oxidation state: in a salt it's usually smaller, and in an alloy it also counts how the atoms share the space.", "Our own script averages the atoms' charges, and gives any maximum of the density on a bond between two like atoms of a non-metal or metalloid to those atoms.", "The remaining notes are on the crystal's structure and ground state.", "In a compound of low-spin Fe, Co or Ni without moments, the gap in r²SCAN+U can be too wide as well as too narrow."], "caution": "The crystal's structure or ground state is in some doubt; see the notes after the results.", "structure": {"cell": {"a": 10.896, "b": 5.728, "c": 4.876, "beta": 109.31}, "sites": [["Ca", "4i", 0.2768, 0, 0.8335], ["Ni", "2a", 0, 0, 0], ["Ni", "4h", 0, 0.2528, 0.5], ["O", "4i", 0.0944, 0, 0.3995], ["O", "4i", 0.3989, 0, 0.5385], ["O", "8j", 0.0987, 0.2231, 0.8891]], "relaxed_in": "r²SCAN+U (U = 2.4 eV on Ni)", "starting_structure": "a calculated one from the Materials Project"}, "values": {"mean_charges_e": {"Ca": 1.61, "Ni": 1.56, "O": -0.99}, "charges_of_unlike_sites_e": {"O1": -0.96, "O2": -0.94, "O3": -1.03}, "mean_basin_volumes_Å3": {"Ca": 12.0, "Ni": 6.8, "O": 12.4}}, "ground_state": {"method": "r²SCAN+U", "program": "our DFT code", "energy_above_hull_meV_per_atom": 29, "magnetic_order": "none"}, "notes_on_the_results": {"notes": ["The remaining notes are on the crystal's structure and ground state.", "Learned potentials relaxed some other structures of this formula and put them higher, and DFT didn't calculate them, so one may still be lower."]}, "run_times": {"this_property": ["Our DFT code, r²SCAN+U single point with Bader charges (13 atoms, 300 k-points): 31 s on 4 vCPUs (AMD EPYC)."]}}